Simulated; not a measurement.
{"formula": "U2PN2", "space_group": "P-3m1", "property": "orbital make-up of the electronic states", "method": {"name": "r²SCAN, with Löwdin's projections of the states", "program": "our DFT code", "known_error": "In our tests on 61 crystals, our DFT code and VASP agreed within 0.05 eV on a centre and 1 point on a share nine times in ten, but another choice of orbitals often changes a share by 10 to 60% of itself, and typically moves a centre by 0.1 eV, or by 0.3 for an early metal's d and 0.7 for a metal's p."}, "notes": ["Our DFT code projects the states on free atoms' orbitals, made orthogonal by Löwdin's method, and our own script averages over energy, so counts and shares are approximate.", "A shell's centre is the mean energy of the middle 80% of its filled states, over all its element's atoms, and its marks are the means around their 10% and 90% points. Its count includes its share of the bonds, so a formally empty shell has one too.", "What a shell has below the lowest energy that is counted, as in the 2s bands of N, O and F, is left out, so its count can be short.", "Energies are from the Fermi level, and states are counted down to −12 eV. A shell may have gaps between its marks, so its centre is a mean and needn't be a level. Weight in a distant band can pull a mark far out, and the centre too.", "In reality the 5f states of U are much changed by spin–orbit coupling and by correlation, which are left out, so their figures are only a rough guide.", "Densities of states are of both spins, and are converged to about 5%, except beside narrow peaks and in dips. Those at the Fermi level are averaged over about 0.1 eV, so beside a steep edge they take in its tail.", "The rest of the states lies in shells that aren't named, such as most elements' outer s, or in no orbital, as between the atoms. Most metals' empty p shells aren't projected on, so their neighbours' counts and shares take in part of that weight.", "The d shell of U is wide enough to take in part of the neighbours' states, so its weight in the filled states and at the Fermi level can be too high.", "The remaining notes are on the crystal's structure and ground state.", "A partly filled 5f shell has several states in r²SCAN, and a calculation can end in one that is up to 0.1 eV per atom above the lowest, with another gap and another ranking of the magnetic orders. In our tests, r²SCAN's volumes for metals with moments on uranium ran from 4% too small to 7% too large. In our tests against measurement, r²SCAN bound U₂N₃ too strongly, by 0.12 to 0.15 eV per atom, though it had UN's formation energy right.", "DFT can miss strong correlation in the 5f bands of uranium, so the real states at the Fermi level may be quite different.", "r²SCAN can give a metal moments that are too large, or that the real one lacks, and can choose the wrong order."], "caution": "The crystal's structure or ground state is in some doubt; see the notes after the results.", "structure": {"cell": {"a": 3.818, "c": 6.542}, "sites": [["U", "2d", "1/3", "2/3", 0.279], ["P", "1a", 0, 0, 0], ["N", "2d", "1/3", "2/3", 0.631]], "relaxed_in": "r²SCAN", "starting_structure": "a calculated one from the Materials Project"}, "values": {"filled_shells": {"U 6d": {"electrons_per_atom": 2.1, "centre_eV": -3.91, "lower_mark_eV": -7.4, "upper_mark_eV": -1.7}, "U 5f": {"electrons_per_atom": 2.7, "centre_eV": -1.37, "lower_mark_eV": -3.8, "upper_mark_eV": -0.1}, "P 3p": {"electrons_per_atom": 3.4, "centre_eV": -2.43, "lower_mark_eV": -4.5, "upper_mark_eV": -1.5}, "N 2p": {"electrons_per_atom": 3.6, "centre_eV": -3.74, "lower_mark_eV": -5.0, "upper_mark_eV": -2.1}}, "states_at_the_fermi_level_per_eV_per_atom": 0.54, "mean_states_per_eV_per_atom_in_ranges_from_the_fermi_level": {"−1.5 to 0 eV": 0.49, "−0.3 to 0 eV": 0.89, "0 to 0.3 eV": 0.64, "0 to 1.5 eV": 1.75}, "shares_at_the_fermi_level_percent": {"U 5f": 93, "U 6d": 4, "P 3p": 2, "N 2p": 1, "the rest": 1}, "states_at_the_fermi_level_per_eV_per_atom_of_its_element": {"U 6d": 0.06, "U 5f": 1.25, "P 3p": 0.041, "N 2p": 0.012}}, "ground_state": {"method": "r²SCAN", "program": "our DFT code", "energy_above_hull_meV_per_atom": 0, "magnetic_order": "ferromagnetic"}, "notes_on_the_results": {"notes": ["Within 1.5 eV of the Fermi level the density of states, per eV and atom and averaged over about 0.1 eV, is highest (3.48) at +1.45 eV. Unaveraged, it is under 0.002, as in a gap or a very light band, from about −1.17 to −0.97 eV.", "The remaining notes are on the crystal's structure and ground state.", "The ground state's moments on uranium are the spins alone, without the orbital moments that spin–orbit coupling brings. The real moments on uranium, and their order, may be quite different, and in many such metals they vanish."]}, "run_times": {"this_property": ["Our DFT code, r²SCAN single point with density of states (5 atoms, 726 k-points, 4,000-point k-mesh for the density of states, spin-polarised): 25 s on 16 vCPUs (AMD EPYC)."]}}